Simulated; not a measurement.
{"formula": "Gd3Cu4Sn4", "space_group": "Immm", "property": "orbital make-up of the electronic states", "method": {"name": "r²SCAN, with Löwdin's projections of the states", "program": "our DFT code", "known_error": "In our tests on 61 crystals, our DFT code and VASP agreed within 0.05 eV on a centre and 1 point on a share nine times in ten, but another choice of orbitals often changes a share by 10 to 60% of itself, and typically moves a centre by 0.1 eV, or by 0.3 for an early metal's d and 0.7 for a metal's p."}, "notes": ["Our DFT code projects the states on free atoms' orbitals, made orthogonal by Löwdin's method, and our own script averages over energy, so counts and shares are approximate.", "A shell's centre is the mean energy of the middle 80% of its filled states, over all its element's atoms, and its marks are the means around their 10% and 90% points. Its count includes its share of the bonds, so a formally empty shell has one too.", "r²SCAN puts Gd's filled 4f states about 3 eV too high, and its empty ones too low.", "Energies are from the Fermi level, and states are counted down to −12 eV, or −17 for Gd 5d, Sn 5s and Sn 5p. A shell may have gaps between its marks, so its centre is a mean and needn't be a level. Weight in a distant band can pull a mark far out, and the centre too.", "Densities of states are of both spins, and are converged to about 5%, except beside narrow peaks and in dips. Those at the Fermi level are averaged over about 0.1 eV, so beside a steep edge they take in its tail.", "The rest of the states lies in shells that aren't named, such as most elements' outer s, or in no orbital, as between the atoms. Most metals' empty p shells aren't projected on, so their neighbours' counts and shares take in part of that weight.", "The d shell of Gd is wide enough to take in part of the neighbours' states, so its weight in the filled states and at the Fermi level can be too high.", "These states are calculated without spin–orbit coupling, which would split Gd 4f and Sn 5p.", "The remaining notes are on the crystal's structure and ground state.", "r²SCAN can choose the wrong magnetic order in a metal."], "caution": "The crystal's structure or ground state is in some doubt; see the notes after the results.", "structure": {"cell": {"a": 4.488, "b": 6.937, "c": 14.773}, "sites": [["Gd", "2a", 0, 0, 0], ["Gd", "4j", 0.5, 0, 0.3677], ["Cu", "8l", 0, 0.3151, 0.3306], ["Sn", "4h", 0, 0.2017, 0.5], ["Sn", "4i", 0, 0, 0.2166]], "relaxed_in": "r²SCAN", "starting_structure": "a measured one from the Crystallography Open Database"}, "values": {"filled_shells": {"Gd 5d": {"electrons_per_atom": 2.3, "centre_eV": -2.37, "lower_mark_eV": -6.9, "upper_mark_eV": -0.5}, "Gd 4f": {"electrons_per_atom": 7.0, "centre_eV": -5.56, "lower_mark_eV": -5.6, "upper_mark_eV": -5.5}, "Cu 3d": {"electrons_per_atom": 9.7, "centre_eV": -3.09, "lower_mark_eV": -3.8, "upper_mark_eV": -2.2}, "Sn 5s": {"electrons_per_atom": 1.4, "centre_eV": -7.79, "lower_mark_eV": -9.2, "upper_mark_eV": -3.6}, "Sn 5p": {"electrons_per_atom": 3.2, "centre_eV": -2.64, "lower_mark_eV": -5.3, "upper_mark_eV": -0.8}}, "states_at_the_fermi_level_per_eV_per_atom": 0.21, "mean_states_per_eV_per_atom_in_ranges_from_the_fermi_level": {"−1.5 to 0 eV": 0.58, "−0.3 to 0 eV": 0.28, "0 to 0.3 eV": 0.18, "0 to 1.5 eV": 0.61}, "shares_at_the_fermi_level_percent": {"Gd 5d": 45, "Sn 5p": 31, "Cu 3d": 12, "Gd 4f": 3, "Sn 5s": 2, "the rest": 7}, "states_at_the_fermi_level_per_eV_per_atom_of_its_element": {"Gd 5d": 0.35, "Gd 4f": 0.023, "Cu 3d": 0.068, "Sn 5s": 0.011, "Sn 5p": 0.18}}, "ground_state": {"method": "r²SCAN", "program": "our DFT code", "energy_above_hull_meV_per_atom": 0, "magnetic_order": "antiferromagnetic", "kind_of_order_is_decided_in_this_method": false}, "notes_on_the_results": {"notes": ["Within 1.5 eV of the Fermi level the density of states, per eV and atom and averaged over about 0.1 eV, is highest (5.79) at the upper end of that range. Within 1.5 eV of the Fermi level it is lowest (0.17) at +0.15 eV.", "The remaining notes are on the crystal's structure and ground state.", "The magnetic order is undecided, since the lowest states are too close to rank with confidence."]}, "run_times": {"this_property": ["Our DFT code, r²SCAN single point with density of states (22 atoms, 180 k-points, 900-point k-mesh for the density of states, spin-polarised): 11 min on 16 vCPUs (AMD EPYC)."]}}